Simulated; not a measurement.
{"formula": "NbO(AsO4)", "space_group": "P4/n", "property": "point defect", "of": {"defect": "As vacancy"}, "method": {"name": "HSE06 supercell at one k-point, with the atoms held where r²SCAN left them after a search in PBEsol, and corrected for its size", "program": "VASP 6.6.1, with our DFT code for the band gap and the permittivities, and pydefect 0.10.1 for the correction"}, "notes": ["Charges from +3 to −5 were calculated, in a supercell of 84 atoms whose images lie 10.1 Å apart. There, at one mean-value k-point, away from Γ, VASP relaxed 60 defect structures with PBEsol, and then, with r²SCAN, the best at each charge that the defect held. A relaxation stops, often at its first step in the second functional, once it is predicted to gain under 4 meV more in the first or 8 meV in the second, and that gain is counted. One that runs out of steps may have up to 50 meV left. The size correction (after Kumagai and Oba) uses a static permittivity of 7.8 to 16.2 by axis.", "Each charge's spin was chosen at a k-point that splits degenerate levels, and in PBEsol unless another came close there, so a higher one may be the true one. Only the nearest neighbours are listed, so longer bonds may be left out.", "The remaining notes are on the crystal's structure and ground state.", "In a wide-gap oxide of Ti, V, Nb, Ta, Mo or W, the gap in r²SCAN is typically 0 to 15% below the measured edge of absorption, by our tests."], "caution": "Some of these results are doubtful; see the notes after them.", "values": {"host_band_gap_eV": 4.83, "stable_charges": [3, 2, 1, 0, -1, -2, -3, -5], "transition_levels": [{"charges": "+3/+2", "above_valence_band_eV": 0.56, "below_conduction_band_eV": 4.27}, {"charges": "+2/+1", "above_valence_band_eV": 1.84, "below_conduction_band_eV": 3.0}, {"charges": "+1/0", "above_valence_band_eV": 2.31, "below_conduction_band_eV": 2.52}, {"charges": "0/-1", "above_valence_band_eV": 2.81, "below_conduction_band_eV": 2.03}, {"charges": "-1/-2", "above_valence_band_eV": 2.88, "below_conduction_band_eV": 1.95}, {"charges": "-2/-3", "above_valence_band_eV": 2.93, "below_conduction_band_eV": 1.9}, {"charges": "-3/-5", "above_valence_band_eV": 3.25, "below_conduction_band_eV": 1.59}]}, "structure": {"origin_choice": 2, "cell": {"a": 6.569, "c": 4.083}, "sites": [["Nb", "2c", 0.25, 0.25, 0.2932], ["As", "2a", 0.25, 0.75, 0], ["O", "2c", 0.25, 0.25, 0.7257], ["O", "8g", 0.0464, 0.6974, 0.7675]], "relaxed_in": "r²SCAN", "starting_structure": "a calculated one, made by putting other elements into a structure from the Materials Project or the Crystallography Open Database and relaxing it with the learned potential PET-OMat"}, "ground_state": {"method": "r²SCAN", "program": "our DFT code", "energy_above_hull_meV_per_atom": 0, "magnetic_order": "none"}, "notes_on_the_results": {"notes": ["VASP then ran HSE06 on ten of the defect's structures and on the perfect cell, with the atoms held. Those are the states that were stable in r²SCAN or might become so, and the hybrid hasn't tested any other charge. The valence-band top is the perfect cell's highest level, moved by r²SCAN's step from its k-point to the true top, and the gap of 4.8 eV is HSE06's by our DFT code.", "As the Fermi level rises through the gap, the defect's charge goes from +3 to +2, then +1, then 0, then −1, then −2, then −3, then −5. (+3/+2) lies 0.56 eV above the valence-band top and 4.27 eV below the conduction-band bottom. (+2/+1) lies 1.84 eV above the valence-band top and 3.00 eV below the conduction-band bottom. (+1/0) lies 2.31 eV above the valence-band top and 2.52 eV below the conduction-band bottom. (0/−1) lies 2.81 eV above the valence-band top and 2.03 eV below the conduction-band bottom. (−1/−2) lies 2.88 eV above the valence-band top and 1.95 eV below the conduction-band bottom. (−2/−3) lies 2.93 eV above the valence-band top and 1.90 eV below the conduction-band bottom. (−3/−5) lies 3.25 eV above the valence-band top and 1.59 eV below the conduction-band bottom. It takes more than one electron at once (negative U), and there the charge −4 lies 0.53 eV higher.", "Counting from the valence-band top, the study from r²SCAN's energies, in the same gap, has (+3/+2) at 0.97 eV; (+2/0) at 2.11 eV; (0/−1) at 2.67 eV; (−1/−2) at 2.84 eV; (−2/−3) at 2.85 eV; (−3/−5) at 3.11 eV.", "At a charge of −5, its 4 nearest O (at first 1.68 Å away) move about 0.2 Å outwards. At a charge of −3, one O atom nearby moves 1.0 Å, and then has 1 O at 1.38 Å, while one other O atom moves 0.5 Å. At a charge of −2, with one unpaired electron and 88% of the atoms' spin on two O, one O atom nearby moves 1.0 Å, and then has 1 O at 1.31 Å, while one other O atom moves 0.5 Å. At a charge of −1, with two unpaired electrons and 91% of the atoms' spin on two O, one O atom nearby moves 1.5 Å, into the empty site, and then has 1 O at 1.23 Å. At a charge of 0, with one unpaired electron and 95% of the atoms' spin on three O, one O atom nearby moves 1.8 Å, into the empty site, and then has 2 O at 1.36 Å.", "At a charge of +1, HSE06 leaves a force of 1.6 eV/Å, net of any in the perfect cell, on an atom, so that state might gain up to some tenths of an eV by relaxing.", "At a charge of −3 or above, the vacancy's holes can bond the anions around it in many ways. So further starting structures brought those anions together, or moved one towards the empty site. The most promising new structures, if any, were also relaxed in r²SCAN, and count where it finds them clearly lower. A still lower one isn't ruled out. At a charge of −5 the correction for the cell's size is 3.7 eV. It takes the charge as a point, and hasn't been tested here at so high a charge, so what rests on that state is less sure than usual.", "The charges −1 and −2 are stable by 0.03 eV at most, which is within this method's error, so they may not all be stable. In such a compound of Nb, HSE06's gap may be too wide as well as too narrow, and the levels' depths err with it."], "on_the_method": {"known_error": "This sort of defect wasn't checked systematically, but donors' levels deeper than 0.1 eV were 0.3 eV from measured ones on average, and anion vacancies' 0.5 eV."}}, "run_times": {"this_property": ["Our DFT code, r²SCAN single point (14 atoms, 48 k-points): 6 s on 4 vCPUs (AMD EPYC).", "Our DFT code, HSE06 single point with band energies (14 atoms, 45 k-points, bands at 2 k-points): 24 s on 16 vCPUs (Intel Xeon).", "Our DFT code, r²SCAN single point with band energies (14 atoms, 128 k-points, bands at 4 k-points): 11 s on 4 vCPUs (Intel Xeon).", "Our DFT code, r²SCAN DFPT Γ-point phonons, permittivity and Born charges with their ground state (14 atoms, 48 k-points, further k-points of its own for the field's response): 87 s on 4 vCPUs (AMD EPYC).", "pydefect, finite-size charge corrections, 88 runs: 2 to 4 s each on 4 vCPUs, summing to 4.1 min.", "Its runs, timed or not, include those on the perfect crystal, and the semilocal search for the defect's structures."]}}